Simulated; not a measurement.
{"film": "amorphous In–Ga oxide (In:Ga = 2:1)", "defect": "one H in an oxygen vacancy", "method": "Plane-wave PAW DFT in VASP 6.6.1, with the potentials In_d, Ga_d_GW, Zn, O and H, at 450 eV, in a periodic amorphous cell of about 72 metal atoms, made self-consistent at the one k-point (¼, ¼, ¼). Each run begins with a rough one in PBEsol, which in a charged cell gives a BRMIX warning, as it starts from neutral atoms. Every run is a single point at a structure that r²SCAN relaxed in our DFT code, in a cell that a learned potential had quenched. A defect's structure is a minimum from a search about one site. It needn't be the lowest there, nor its charge the stable one. The cell has one defect for about 100 O, and a uniform background cancels any charge. Its O are matched to the perfect film's by the least movement, which also names any vacant site, and a distance from the defect is from the nearest of that site and its H. r²SCAN and LAK are meta-GGAs, and HSE06 is a screened hybrid. A shift is a core electron's binding energy, as XPS sees it, less its element's mean in the perfect cell. An initial-state shift has no hole, and is that of the depth of r²SCAN's 1s level, for the metals too. A shift with the hole comes from the cost in total energy of taking an electron from one atom's O 1s, In 3d, Ga 2p or Zn 2p shell and out of the cell, while the valence electrons relax, without spin, and the atoms and the other core electrons are held. That cost less the 1s level's depth is set against its mean over eight O, or two atoms of that metal, drawn at random from the perfect cell, and the difference is added to the initial-state shift. A defect's cell is aligned with the perfect one on the levels of the half of the atoms that lie furthest from the defect. The atoms described are any hydroxyl's O, the nearest metal to any H on metal and, where electrons are trapped, the nearby metal or pair of metals whose spheres gain most s electrons in r²SCAN. Beside an H, those must also match the metals that hold the electrons in our DFT code. If that leaves no O or no metal, the most changed one is added, which is that within 4 Å whose 1s level the defect moves most, up or down. In, Ga and Zn count as bonded to O within 2.65, 2.35 and 2.5 Å, and to H within 2.45, 2.2 and 2.25, and H to O within 1.3.", "film's_making": "The film is modelled by 8 cubic, periodic and stoichiometric cells of 180 atoms, with no surface and no hydrogen of their own. A learned potential cooled each from a melt, at 10 K/ps from 1,900 to 700 K, at no pressure. r²SCAN relaxed the cells to zero pressure, though a cube keeps a shear stress of about 1 GPa, and aged them: it put a vacancy (neutral, and +2) or a proton at each O, or a hydride beside each metal atom, relaxed, undid that and relaxed again, and kept any form that was over 0.04 eV lower with no O–O or metal–metal bond. A wider search can still find lower ones. A sputtered or ALD film isn't made so, and its structure may differ.", "known_errors": "An initial-state shift can have the wrong sign beside a defect: in our first 450 or so defects, r²SCAN's hole added 0.4 to 1.0 eV at a hydroxyl, and took 0.3 to 1.0 eV from a metal with trapped electrons, 0.2 ± 0.1 from a hydride's metal and 0.1 ± 0.2 from an O beside a vacancy. Beside a charged defect that was alone, with no free carriers, the shifts would be roughly 0.2 eV higher for each positive charge and lower for each negative one, which can be 100% of them, and that isn't added. The few drawn atoms leave the zero of the shifts with a hole unsure by about 0.04 eV, or 8% of a shift of 0.5 eV. In five defects' cells, a cutoff of 600 eV or four k-points moved r²SCAN's shifts by at most 0.01 eV, or 2% of their mean size. Between gases, such shifts were within about 5% of those of PySCF with all electrons, though each metal had only two or three gases. No larger cell was tried, and no second code has repeated a film.", "lab_check": "Against hydroxyls' measured O 1s shifts in eight crystalline hydroxides and oxyhydroxides, r²SCAN's were 14% (0.16 eV) off on average, mostly too small, which passes our bar of 25%. LAK's and HSE06's were 12% off. In amorphous InGaZnO₄, ZnGa₂O₄ and ZnAl₂O₄, seven separations of O 1s from a metal's line, less the same in that metal's own oxide, were 92% (0.23 eV) off in r²SCAN, which misses that bar, though the sources themselves scatter by 0.1 to 0.3 eV. The shifts of metal–metal bonds in GaSe and InSe had the right sign and were 33% too small, but are too few for a test. No shift at a vacancy or a hydride was checked.", "series": "XPS shifts: single H atoms in oxygen vacancies in amorphous In–Ga oxide (In:Ga = 2:1)", "cell": {"name": "cell 6, site 137", "atoms_with_no_defect": "In48 Ga24 O108", "side_Å": 13.28, "film's_density_g/cm³": 6.44}, "charge": "−1", "hydrogen_is": "H on metal", "metals_about_the_vacant_site_in_the_perfect_film": "In2Ga", "atoms_within_4_Å_of_the_defect_or_described_below,_by_their_numbers_in_this_cell,_xyz_in_Å": "the vacant site: -2.85 0.70 -3.09; H 179: 0.00 0.00 0.00; Ga 55: 0.19 -1.72 -0.01; In 14: -0.38 1.77 -0.10; In 22: -2.20 2.40 -3.05; In 6: -3.82 0.43 -1.38; In 39: -4.29 0.71 -4.80; In 47: -1.94 -1.41 -3.38; O 124: -0.33 -1.37 -1.87; O 138: -0.49 1.43 1.98; O 156: -0.63 0.04 -4.17; O 167: 1.97 -1.53 0.67; O 154: -1.03 -1.94 1.38; O 129: -3.44 -1.57 -1.95; O 136: -3.02 2.34 -5.13; O 91: -5.43 0.08 -3.10; O 152: -3.42 -1.20 -4.94; O 161: 2.31 0.73 -1.36; O 122: -2.42 1.96 -0.55; In 28: 0.92 0.12 -2.75; In 45: -2.03 -0.25 2.21; O 123: -0.17 2.06 -2.21; O 126: 1.29 2.98 0.43; O 149: 0.42 -3.46 -0.55; In 31: 3.29 -1.13 -0.93; In 29: 1.43 2.22 2.53; O 98: -3.68 -0.46 0.67; O 127: -5.56 1.30 -0.53; O 119: -3.98 3.91 -1.44; O 100: 2.19 -1.86 -2.61; In 12: -5.49 -2.16 -3.00; O 175: -1.74 4.47 -3.45", "about_this_form": ["In r²SCAN this form's highest filled level lies over the conduction edge or within 0.3 eV of it, so in a larger cell the band may take its electrons.", "Its H is bonded as at charge +1, and metals nearby trap the two further electrons. Except in Ga-rich films with no In, such forms nearly always lie over their site's form at +1 in HSE06, even with the Fermi level at the conduction edge."], "atoms": [{"line": "O 1s of atom 149", "is": "the most changed O within 4 Å", "neighbours_(and_how_many_O_each_metal_has)": "Ga at 1.84 Å (4 O), Ga at 1.86 Å (5 O), In at 2.05 Å (6 O)", "from_the_defect_Å": 3.53, "in_the_perfect_film": "Ga at 1.82 Å (4 O), Ga at 1.94 Å (5 O), In at 2.06 Å (6 O)", "moved_from_there_Å": 0.26, "initial-state_shift_in_r²SCAN_eV": -0.86, "of_which_the_change_from_the_perfect_film_eV": -0.48, "shift_with_the_hole_eV": {"r²SCAN": -0.48, "LAK": -0.53, "HSE06": -0.5}}, {"line": "Ga 2p of atom 55", "is": "the nearest metal to an H on metal", "neighbours": "O at 1.84, 1.87, 1.92 and 1.97 Å; H at 1.73 Å; nearest metal In at 3.11 Å", "from_the_defect_Å": 1.73, "in_the_perfect_film": "O at 1.82, 1.84, 1.84 and 1.86 Å; nearest metal Ga at 3.24 Å", "moved_from_there_Å": 0.19, "initial-state_shift_in_r²SCAN_eV": -0.24, "of_which_the_change_from_the_perfect_film_eV": 0.11, "shift_with_the_hole_eV": {"r²SCAN": -0.42, "LAK": -0.45, "HSE06": -0.42}}, {"line": "In 3d of atom 22", "is": "a metal with a share of the trapped electrons", "neighbours": "O at 2.15, 2.22, 2.23 and 2.55 Å; nearest metal In at 3.05 Å", "from_the_defect_Å": 1.82, "in_the_perfect_film": "O at 2.08, 2.12, 2.18, 2.20, 2.42 and 2.44 Å; nearest metal In at 3.28 Å", "moved_from_there_Å": 0.28, "s_electrons_gained_in_r²SCAN": 0.16, "initial-state_shift_in_r²SCAN_eV": 0.65, "of_which_the_change_from_the_perfect_film_eV": 0.14, "shift_with_the_hole_eV": {"r²SCAN": -0.17, "LAK": -0.15, "HSE06": -0.23}}], "other_atoms_within_4_Å": {"columns": "the atom (and its neighbours), its distance from the defect in Å, its initial-state shift in r²SCAN, and the change in that from the perfect film, in eV", "rows": ["In 14 (4 O and 1 H, was 5 O) 1.82 0.24 0.11", "In 6 (5 O, was 6 O) 1.98 0.25 0.35", "In 39 (4 O, was 5 O) 2.23 0.29 0.25", "In 47 (5 O) 2.32 0.05 0.14", "O 124 (In3Ga, was In2Ga) 2.34 -0.42 -0.31", "O 138 (In3Ga) 2.49 -0.20 -0.37", "O 156 (In3) 2.56 0.01 0.10", "O 167 (In2Ga) 2.59 -0.27 -0.24", "O 154 (InGa2) 2.60 0.15 -0.05", "O 129 (In4) 2.61 -0.23 0.18", "O 136 (In3) 2.62 0.17 0.29", "O 91 (In4) 2.65 -0.20 0.28", "O 152 (In3) 2.72 -0.01 -0.03", "O 161 (In3) 2.77 -0.49 -0.10", "O 122 (In3Ga) 2.87 0.07 -0.06", "In 28 (6 O) 2.90 0.07 0.12", "In 45 (6 O) 3.01 -0.10 -0.01", "O 123 (In4) 3.03 0.68 -0.01", "O 126 (In4) 3.28 0.49 0.03", "In 31 (6 O) 3.60 -0.65 -0.12", "In 29 (6 O) 3.66 -0.05 -0.09", "O 98 (In4) 3.77 -0.09 -0.14", "O 127 (In4) 3.77 0.07 -0.09", "O 119 (In2Ga, was In3Ga) 3.78 0.16 -0.43", "O 100 (In3Ga) 3.88 -0.14 -0.36", "In 12 (6 O) 3.89 0.04 0.10", "O 175 (In2Ga, was In2Ga2) 3.94 0.03 -0.18"]}, "initial-state_shifts_in_r²SCAN_of_the_cell's_107_O": {"mean_change_from_the_perfect_film_of_the_19_within_4_Å_eV": -0.1, "greatest_eV": {"here": 0.77, "at_the_same_sites_in_the_perfect_film": 0.8}, "number_over_+0.8_eV": {"here": 0, "at_the_same_sites_in_the_perfect_film": 0}}, "rough_addition_to_the_shifts_beside_the_defect_if_it_were_alone,_with_no_background_or_free_carriers,_as_a_point_charge_in_the_film's_calculated_static_permittivity_eV": -0.17, "mean_seconds_for_one_hole_on_16_vCPUs,_with_the_last_two_starting_from_r²SCAN's_orbitals": {"the start in PBEsol": 273, "r²SCAN": 513, "LAK": 652, "HSE06": 2674}, "run_times": ["r²SCAN ground state, with core levels and field gradients, in VASP, 2 runs (180 atoms): 545 to 605 s each on 16 vCPUs (Intel Xeon).", "single points with a core hole in r²SCAN, then LAK, then HSE06, in VASP, 3 runs (180 atoms): 3,197 to 5,567 s each on 16 vCPUs (AMD EPYC, Intel Xeon).", "LAK ground state, with core levels and field gradients, in VASP (180 atoms): 598 s on 16 vCPUs (Intel Xeon).", "HSE06 ground state, with core levels and field gradients, in VASP (180 atoms): 3,235 s on 16 vCPUs (AMD EPYC)."]}